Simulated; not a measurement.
{"formula": "NpSbBr6", "space_group": "C2", "property": "magnetic ground state among collinear orders", "method": {"name": "r²SCAN+rVV10", "program": "dft", "known_error": "On compounds of Ce, Yb and the actinides in our tests, it told rightly whether a magnet has a net moment or is an antiferromagnet in 29 of 41, and gave moments to 30 of 43 that have no magnetic order."}, "notes": ["The moments are spins alone, and a site's is that within a sphere whose radius is about 0.4 of its atom's shortest bond.", "The values with spin–orbit coupling rest on a further run, with no atom moved and the spins started along c. All the others leave it out. A small change in an actinide's spin doesn't show that the coupling matters little.", "A partly filled 5f shell has several states in r²SCAN, and a calculation can end in one that is up to 0.1 eV per atom above the lowest, with another gap and another ranking of the magnetic orders.", "The moments on neptunium are the spins alone, without the orbital moment, which opposes the spin and is usually as large or larger. The real moments on neptunium, and their order, may be quite different, or they may vanish.", "r²SCAN puts the filled 5f levels of neptunium too high and the empty ones too low, so the real gap may be much wider than r²SCAN's, as it was by 1.5 to 2 eV in our tests of three dioxides.", "With spin–orbit coupling a gap in r²SCAN+rVV10 is usually too narrow, so it needn't be nearer the real one than the gap without."], "caution": "Some of these results are doubtful; see the notes after them.", "values": {"magnetic_order": "antiferromagnetic", "kind_of_order_is_decided_in_this_method": false, "net_moment_μB_per_formula_unit": 0.0, "site_moments_μB": {"Np": [3.76, -3.76]}, "with_spin_orbit": {"sizes_of_spin_moments_μB": {"Np": 3.63}}, "without_it_on_the_same_k_points": {"sizes_of_spin_moments_μB": {"Np": 3.76}}, "list_of_orders_from_another_structure_or_filling": [{"order": "the ground state's order (spins opposed in none of the Np–Np pairs at 6.79 Å and 2/3 at 7.17 Å)", "energy_meV_per_magnetic_atom": -226}, {"order": "spins opposed in all of the Np–Np pairs at 6.79 Å and 2/3 at 7.17 Å", "energy_meV_per_magnetic_atom": -23}, {"order": "spins opposed in all of the Np–Np pairs at 6.79 Å and none at 7.17 Å", "energy_meV_per_magnetic_atom": -22}, {"order": "parallel spins", "energy_meV_per_magnetic_atom": 0}]}, "structure": {"cell": {"a": 7.188, "b": 12.534, "c": 6.726, "beta": 110.87}, "sites": [["Np", "2a", 0, 0, 0], ["Sb", "2a", 0, 0.3319, 0], ["Br", "4c", 0.2375, 0.1712, 0.2584], ["Br", "4c", 0.2422, 0.3336, 0.7514], ["Br", "4c", 0.2517, 0.9923, 0.7456]], "relaxed_in": "r²SCAN+rVV10", "starting_structure": "a calculated one from the Open Quantum Materials Database"}, "ground_state": {"method": "r²SCAN+rVV10", "program": "dft", "energy_above_hull_meV_per_atom": 55}, "notes_on_the_results": {"notes": ["By their coarse meshes of k-points, the list's energies can be several meV off.", "The runs in the list of orders had another structure, spin state or filling of the orbitals than the ground state, so their energies don't measure the coupling of its spins.", "Spins are parallel out to 6.73 Å, and opposed in all of the Np–Np pairs at 7.19 Å and in half at 7.22 Å. The spins form alternating (110) layers, 5.9 Å apart. With its spins parallel, the net moment is 4.00 μB per formula unit, which counts the spin outside the spheres too.", "This is the lowest state found from six collinear starts. The list's distances and energies, per Np, are from rougher runs with fewer k-points, on the structure relaxed from parallel spins. With the two compared states relaxed and with the full k-points, this state lies 225 meV per Np below parallel spins. The list leaves out further states, from −22 up.", "In its magnetic order, a distortion strains the crystal by up to 0.9% and shifts atoms by up to 0.04 Å, which is averaged out in the structure that is given.", "Its orders lie further apart than couplings of spins could put them, mostly by their fillings of the 5f orbitals, so the order is in doubt."]}}